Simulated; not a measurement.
{"formula": "SrAl2", "space_group": "Fd-3m", "property": "shifts of the vibrations at Γ with pressure", "method": {"name": "harmonic modes at Γ, from force constants by perturbation theory in r²SCAN, in cells with 2% less and more volume, with the shape and atoms relaxed", "program": "The DFT code, with our own scripts for the modes and their slopes", "known_error": "In our only test on a metal, Sb, the slope was nearly twice the measured one, while in 14 insulators without moments, half of 62 measured slopes, all under 10 cm⁻¹ per GPa, were met within 0.4."}, "notes": ["A Grüneisen parameter is −d ln ν/d ln V, and a slope is that times the frequency over the bulk modulus, both at zero pressure and 0 K.", "In our tests, two codes' Grüneisen parameters differed by up to 0.15 for lines above 170 cm⁻¹, and mostly by up to 0.4 for those from 90 to 150, and none under 90 was compared. For a line near 90 cm⁻¹ that pressure softens fast, they were −5.9 and −4.4.", "In our tests on 20 non-magnetic metals in r²SCAN, 1.5 times the k-points along each axis changed the highest line's Grüneisen parameter by 3% or less in 18, and by 10 and 14% in the other two.", "The k-points can move a metal's low modes far: in our tests a denser mesh raised one by half in one metal, and made a large imaginary one real in another.", "The remaining notes are on the crystal's structure and ground state.", "A real form can lie above another if it is made at high pressure or temperature. DFT can also misrank two forms, as r²SCAN puts rutile above anatase, and hcp Co above bcc."], "caution": "Some of these results are doubtful; see the notes after them.", "structure": {"origin_choice": 2, "cell": {"a": 8.262}, "sites": [["Sr", "8a", 0.125, 0.125, 0.125], ["Al", "16d", 0.5, 0.5, 0.5]], "relaxed_in": "r²SCAN", "starting_structure": "a calculated one from the Materials Project"}, "values": {"highest_mode_slope_cm-1_per_GPa": 12.6, "highest_mode_gruneisen_parameter": 2.27, "least_gruneisen_parameter_of_modes_from_50_cm-1": 1.07, "modes": [{"frequency_cm-1": 133, "symmetry": "T2g", "allowed_in": "Raman", "gruneisen_parameter": 1.2, "slope_cm-1_per_GPa": 3.1, "kinetic_energy_and_motion": "Sr 100%"}, {"frequency_cm-1": 157, "symmetry": "T1u", "allowed_in": "infrared", "gruneisen_parameter": 1.9, "slope_cm-1_per_GPa": 5.7, "kinetic_energy_and_motion": "Al 73%, Sr 27%"}, {"frequency_cm-1": 191, "symmetry": "Eu", "allowed_in": "neither Raman nor infrared", "gruneisen_parameter": 2.18, "slope_cm-1_per_GPa": 8.0, "kinetic_energy_and_motion": "Al 100%"}, {"frequency_cm-1": 207, "symmetry": "T2u", "allowed_in": "neither Raman nor infrared", "gruneisen_parameter": 1.07, "slope_cm-1_per_GPa": 4.3, "kinetic_energy_and_motion": "Al 100%"}, {"frequency_cm-1": 218, "symmetry": "T1u", "allowed_in": "infrared", "gruneisen_parameter": 2.23, "slope_cm-1_per_GPa": 9.3, "kinetic_energy_and_motion": "Al 89%"}, {"frequency_cm-1": 289, "symmetry": "A2u", "allowed_in": "neither Raman nor infrared", "gruneisen_parameter": 2.27, "slope_cm-1_per_GPa": 12.6, "kinetic_energy_and_motion": "Al 100%"}], "bulk_modulus_GPa": 52}, "ground_state": {"method": "r²SCAN", "program": "dft", "energy_above_hull_meV_per_atom": 16, "magnetic_order": "none"}, "notes_on_the_results": {"notes": ["If it's really a metal, free electrons largely hide the infrared lines.", "A separate calculation of its harmonic spectrum, by frozen waves, found no imaginary mode at its own wavevectors.", "The remaining notes are on the crystal's structure and ground state.", "The crystal lies 16 meV per atom above another structure of this formula, one from the Materials Project in space group Imma."]}, "run_times": {"this_property": ["r²SCAN relaxation in a fixed cell, 3 runs (6 atoms, 9×9×9 k-mesh, 1 step): 7 to 8 s each on 4 vCPUs (AMD EPYC), summing to 23 s.", "r²SCAN DFPT Γ-point phonons with their ground state, 3 runs (6 atoms, 9×9×9 k-mesh): 43 to 60 s each on 16 vCPUs (AMD EPYC), summing to 2.5 min.", "Together these used 41 vCPU-minutes."]}}